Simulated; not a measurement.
{"formula": "NaGeSbO5", "space_group": "Pna2_1", "property": "orbital make-up of the electronic states", "method": {"name": "r²SCAN, with Löwdin's projections of the states", "program": "our DFT code", "known_error": "In our tests on 61 crystals, our DFT code and VASP agreed within 0.05 eV on a centre and 1 point on a share nine times in ten, but another choice of orbitals often changes a share by 10 to 60% of itself, and typically moves a centre by 0.1 eV, or by 0.3 for an early metal's d and 0.7 for a metal's p."}, "notes": ["Our DFT code projects the states on free atoms' orbitals, made orthogonal by Löwdin's method, and our own script averages over energy, so counts and shares are approximate.", "A shell's centre is the mean energy of the middle 80% of its filled states, over all its element's atoms, and its marks are the means around their 10% and 90% points. Its count includes its share of the bonds, so a formally empty shell has one too.", "What a shell has below the lowest energy that is counted, as in the 2s bands of N, O and F, is left out, so its count can be short.", "Energies are from the valence-band top, and states are counted down to −12 eV, or −17 for Ge 4s and Sb 5s. A shell may have gaps between its marks, so its centre is a mean and needn't be a level. Weight in a distant band can pull a mark far out, and the centre too.", "The shares of the highest filled and the lowest empty state are means over any states that are degenerate with them. Those within 0.3 eV can differ, since a flatter band nearby can outweigh that state.", "These states are calculated without spin–orbit coupling, which would split Sb 5p.", "The remaining notes are on the crystal's structure and ground state.", "A real form can lie above another if it is made at high pressure or temperature. DFT can also misrank two forms, as r²SCAN puts rutile above anatase, and hcp Co above bcc.", "The gap in r²SCAN is typically 20 to 30% too narrow, by our tests."], "caution": "Some of these results are doubtful; see the notes after them.", "structure": {"cell": {"a": 13.027, "b": 6.419, "c": 10.76}, "sites": [["Na", "4a", 0.0992, 0.2259, 0], ["Na", "4a", 0.1605, 0.8006, 0.323], ["Ge", "4a", 0.0189, 0.3141, 0.3329], ["Ge", "4a", 0.188, 0.0403, 0.5994], ["Sb", "4a", 0.1147, 0.534, 0.5881], ["Sb", "4a", 0.2259, 0.7793, 0.8621], ["O", "4a", 0.0141, 0.4054, 0.179], ["O", "4a", 0.0287, 0.5306, 0.4321], ["O", "4a", 0.0797, 0.8619, 0.8715], ["O", "4a", 0.0968, 0.2366, 0.6162], ["O", "4a", 0.1168, 0.8313, 0.544], ["O", "4a", 0.1316, 0.1682, 0.345], ["O", "4a", 0.1952, 0.5577, 0.741], ["O", "4a", 0.2095, 0.5691, 0.9945], ["O", "4a", 0.242, 0.4969, 0.4875], ["O", "4a", 0.247, 0.5018, 0.2399]], "relaxed_in": "r²SCAN", "starting_structure": "a measured one from the Crystallography Open Database"}, "values": {"filled_shells": {"Ge 4s": {"electrons_per_atom": 0.5, "centre_eV": -7.01, "lower_mark_eV": -8.7, "upper_mark_eV": -4.5}, "Ge 4p": {"electrons_per_atom": 1.0, "centre_eV": -3.78, "lower_mark_eV": -5.9, "upper_mark_eV": -1.9}, "Sb 5s": {"electrons_per_atom": 0.7, "centre_eV": -7.95, "lower_mark_eV": -8.8, "upper_mark_eV": -4.9}, "Sb 5p": {"electrons_per_atom": 1.1, "centre_eV": -4.46, "lower_mark_eV": -6.6, "upper_mark_eV": -2.3}, "O 2p": {"electrons_per_atom": 5.1, "centre_eV": -2.04, "lower_mark_eV": -5.7, "upper_mark_eV": -0.4}}, "shares_within_0.3_eV_of_the_valence_band_top_percent": {"O 2p": 98, "the rest": 2}, "shares_within_0.3_eV_of_the_conduction_band_bottom_percent": {"Sb 5s": 23, "O 2p": 21, "Ge 4s": 10, "the rest": 44}, "shares_of_the_highest_filled_state_percent": {"O 2p": 98, "the rest": 1}, "shares_of_the_lowest_empty_state_percent": {"Sb 5s": 23, "O 2p": 19, "Ge 4s": 10, "the rest": 48}}, "ground_state": {"method": "r²SCAN", "program": "our DFT code", "energy_above_hull_meV_per_atom": 37, "magnetic_order": "none"}, "notes_on_the_results": {"notes": ["The rest of the states lies in shells that aren't named, such as most elements' outer s, or in no orbital, as between the atoms. At the conduction-band bottom it is so large that the named shells are a poor description. Most metals' empty p shells aren't projected on, so their neighbours' counts and shares take in part of that weight.", "The remaining notes are on the crystal's structure and ground state.", "The crystal lies 37 meV per atom above another structure of this formula, a measured one (COD 1534480) in space group C2/c."]}, "run_times": {"this_property": ["Our DFT code, r²SCAN single point with density of states (64 atoms, 36 k-points, 270-point k-mesh for the density of states): 12 min on 16 vCPUs (Intel Xeon)."]}}